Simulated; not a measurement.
{"formula": "K2AgCeCl8", "space_group": "P-1", "property": "refractive index and optical absorption", "method": {"name": "r²SCAN+rVV10 by independent particles, moved to HSE06's gap, without excitons, local fields, phonons or spin–orbit coupling", "program": "dft", "known_error": "We have no test on magnets, and in our tests on 54 other crystals with direct gaps over 1.2 eV, it missed the refractive index measured below the gap by 3% on average."}, "notes": ["The onsets share the error of HSE06's gap. We have no test on such magnets, and in our tests on 44 magnetic insulators of 3d metals HSE06 missed the measured gap by 0.7 eV on average.", "The remaining notes are on the crystal's structure and ground state.", "Without a U, the gap in r²SCAN+rVV10 of a compound with moments on an open d shell can be several times too narrow.", "r²SCAN+rVV10 can choose the wrong magnetic order, or give one to a crystal that really has none."], "caution": "Some of these results are doubtful; see the notes after them.", "structure": {"cell": {"a": 6.76, "b": 7.275, "c": 7.981, "alpha": 77.32, "beta": 76.94, "gamma": 71.9}, "sites": [["K", "2i", 0.4224, 0.3591, 0.2802], ["Ag", "1a", 0, 0, 0], ["Ce", "1b", 0, 0, 0.5], ["Cl", "2i", 0.2466, 0.037, 0.1846], ["Cl", "2i", 0.1914, 0.6286, 0.5592], ["Cl", "2i", 0.1869, 0.6612, 0.0128], ["Cl", "2i", 0.2659, 0.0857, 0.642]], "relaxed_in": "r²SCAN+rVV10", "starting_structure": "a calculated one from the Alexandria database"}, "values": {"refractive_index_at_long_wavelengths": 1.88, "electronic_permittivity": 3.52, "refractive_index_at_589_nm": 2.02, "refractive_index_at_589_nm_by_polarisation": {"at 32° from c": 1.66, "at 35° from a": 2.05, "at 49° from b": 2.29}, "birefringence_at_long_wavelengths": 0.198, "birefringence_at_589_nm": 0.631, "abbe_number": null, "onset_of_direct_absorption_at_1_per_μm_eV": 1.66, "onset_above_band_gap_eV": 0.02, "onset_of_direct_absorption_at_10_per_μm_eV": 2.87, "direct_absorption_at_589_nm_per_μm": 1.4, "efficiency_of_an_ideal_solar_cell_0.5_μm_thick_by_direct_absorption_percent": 22.5}, "ground_state": {"method": "r²SCAN+rVV10", "program": "dft", "energy_above_hull_meV_per_atom": 61, "magnetic_order": "antiferromagnetic", "kind_of_order_is_decided_in_this_method": false}, "notes_on_the_results": {"notes": ["Every transition is moved up by 1.00 eV, which makes the least direct gap 1.66 eV, as in HSE06. That is also its band gap, to within 0.02 eV.", "The transition across r²SCAN+rVV10's least direct gap is forbidden or nearly so: its Kane energy 2|p|²/m is under 0.01 eV. No transition at that point up to 3.0 eV higher has a mean Kane energy of 1 eV.", "Some polarisation reaches 1 per μm at 1.66 eV, and at 2.17 eV all of them do, a spread of 0.51 eV. The first polarisation lies at 23° from c and the last at 45° from a, 80° apart. In between, the strongest absorption falls back to 0.01 per μm, at 1.83 eV.", "Up to 9 eV, the mean ε₂, smoothed by 0.1 eV, has 5 peaks, of which the lowest in energy and the most prominent are 0.75 at 2.0 eV, 2.3 at 3.3 eV, 2.0 at 4.3 eV and 2.5 at 7.6 eV.", "Light of 589 nm lies above the direct gap, so the index there is the real part of a complex one, which we haven't tested and which can change fast with the wavelength. The mean index doesn't rise from 656 nm to 486, where it is 2.26 and 2.06, so it has no Abbe number.", "Sunlight (AM1.5G) offers 24.2 mA/cm² above the band gap of 1.65 eV, of which a film 500 nm thick on a mirror, with no reflection at its front, absorbs 18.2. With only the radiative loss of a perfect absorber with that gap, a film's efficiency would be 22.5%. That is as uncertain as the absorption near the edge.", "The shift exceeds the gap that it corrects, so the strength of the absorption near the edge is uncertain. Where that absorption is strong, the index is uncertain too, even at long wavelengths. In a magnet one shift for all transitions is crude, and those within an ion's own shell, which colour many such crystals, are missing. r²SCAN+rVV10 misplaces the f levels of Ce, so the transitions from or to them are unreliable.", "The remaining notes are on the crystal's structure and ground state.", "The crystal's relaxation moved far from the starting structure.", "The magnetic order is undecided, since the lowest states are too close to rank with confidence.", "The gap depends on the order: in r²SCAN+rVV10 and on the same k-points, another state, with a net moment of 1.0 μB per formula unit, has a gap that is 0.09 eV narrower."]}, "run_times": {"this_property": ["HSE06 single point with band energies (24 atoms, 12 k-points, bands at 7 k-points, spin-polarised): 9.7 min on 32 vCPUs (Intel Xeon).", "r²SCAN+rVV10 single point with independent-particle optics, 2 runs (24 atoms, 60 k-points, spin-polarised): 2.2 min (1 k-point for the optics, 62 empty bands) and 58 min (150 empty bands, k·p interpolation between the k-points) on 16 vCPUs (Intel Xeon).", "Together these used 21 vCPU-hours."]}}